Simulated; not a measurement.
{"formula": "NiPtHfO6", "space_group": "P4_2nm", "property": "magnetic ground state among collinear orders", "method": {"name": "r²SCAN+U (U = 2.4 eV on Ni)", "program": "dft", "known_error": "On oxides and halides with a U in our tests, it told rightly whether a magnet has a net moment or is an antiferromagnet in 158 of 184, missed measured ordered moments by 0.3 μB on average, and gave an order to 10 of 11 that really have none. Its competing phases and elements may have used any of our builds. Put on one zero, their energies agreed within 0.13 meV per atom in nine of ten, but about one magnetic run in fifty ended in another state."}, "notes": ["The moments are spins alone, and a site's is that within a sphere whose radius is about 0.4 of its atom's shortest bond.", "A label such as O1 counts that element's sites, in the structure's order.", "The values with spin–orbit coupling rest on a further run, with no atom moved and the spins started along c. All the others leave it out.", "With spin–orbit coupling a gap in r²SCAN+U is usually too narrow, so it needn't be nearer the real one than the gap without.", "The magnetic orders were compared without spin–orbit coupling, which is strong on Pt, and can change which is lowest."], "caution": "Some of these results are doubtful; see the notes after them.", "structure": {"cell": {"a": 4.652, "c": 9.34}, "sites": [["Ni", "2a", 0, 0, 0], ["Pt", "2a", 0, 0, 0.3356], ["Hf", "2a", 0, 0, 0.6661], ["O", "4c", 0.1886, 0.1886, 0.1727], ["O", "4c", 0.1979, 0.1979, 0.4954], ["O", "4c", 0.2088, 0.2088, 0.8342]], "relaxed_in": "r²SCAN+U (U = 2.4 eV on Ni)", "starting_structure": "a calculated one from the Alexandria database"}, "values": {"magnetic_order": "antiferromagnetic", "kind_of_order_is_decided_in_this_method": true, "net_moment_μB_per_formula_unit": 0.0, "site_moments_μB": {"Ni": [1.56, -1.56], "Pt": [0.42, -0.42], "O1": [0.03, -0.03], "O2": [0.08, -0.08], "O3": [0.18, -0.18]}, "with_spin_orbit": {"sizes_of_spin_moments_μB": {"Ni": 1.57, "Pt": 0.36, "O": {"from": 0.03, "to": 0.16}}}, "without_it_on_the_same_k_points": {"sizes_of_spin_moments_μB": {"Ni": 1.56, "Pt": 0.42, "O": {"from": 0.03, "to": 0.18}}}, "list_of_orders": [{"order": "the ground state's order (spins opposed in all of the Ni–Ni pairs at 4.64 Å and half at 5.70 Å)", "energy_meV_per_magnetic_atom": -55}, {"order": "parallel spins on Ni with Pt opposed", "energy_meV_per_magnetic_atom": -51}, {"order": "parallel spins on Ni with Pt opposed (0.4 μB on only half of the Pt)", "energy_meV_per_magnetic_atom": -10.8}, {"order": "parallel spins (0.1 μB on Pt)", "energy_meV_per_magnetic_atom": 0}]}, "ground_state": {"method": "r²SCAN+U", "program": "dft", "energy_above_hull_meV_per_atom": 128}, "notes_on_the_results": {"notes": ["By their coarse meshes of k-points, the list's energies can be several meV off.", "Spins are opposed in all of the Ni–Ni pairs at 4.65 Å and in half at 5.71 Å. The spins form (111) layers 1.6 Å apart, two up and two down.", "This is the lowest state found from 16 collinear starts. The list's distances and energies, per Ni, are from rougher runs with fewer k-points, on the structure relaxed from parallel spins. With the two compared states relaxed and with the full k-points, this state lies 16.1 meV per Ni below the state whose large Ni spins are parallel. The list leaves out further states, from −3.7 up.", "The electrons with a U may settle in several states, and this is the lowest that a search found in this cell.", "The crystal has moments on Pt, which has no U, and in our tests on such compounds so narrow a gap in r²SCAN+U was typically a seventh of HSE06's."]}}